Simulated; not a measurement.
{"material": "PdSn₄", "family": "compounds of solder joints and wire bonds", "design": {"compound": "PdSn4", "pad": "Pd", "solder": "Sn"}, "formula": "PdSn4", "started_from": "a measured structure of the plain compound (Solid State Sciences 6, 147, 2004; Crystallography Open Database 1536196)", "space_group_of_that_start": "Ccce", "method": "r²SCAN, at 0 K, with the cell and atoms relaxed and without spin–orbit coupling", "check_against_measurements": {"summary": "For plain compounds the change of volume passed its check against diffraction, where differences between two missed by 1.6 percentage points (root mean square, 106 crystals), or 2.1 for those of Fe and Co (19). Differences in the heat missed calorimetry's by 11 kJ for each mole of atoms on 44 crystals, and by 9 on 8 of Fe and Co. Young's modulus was compared with measurements on 15, one of them calculated in another structure, while Fe₃Al, tried later, gave no value. The energy above rivals is unchecked.", "properties": {"change of volume": {"bar": "met", "least_change_taken_as_resolved": "2.2 percentage points"}, "heat of reaction": {"bar": "missed, with an error in a change of 11 kJ for each mole of atoms, against a bar of 8 and 27 for predicting no change", "least_change_taken_as_resolved": "11.1 kJ/mol of atoms"}, "Young's modulus": {"bar": "missed, with an error in a ratio of a factor of 1.33, against a bar of 1.22 and 1.58 for predicting no change", "least_change_taken_as_resolved": "34%"}}}, "warnings": "The compound is in the lowest of the ordered structures that were tried, which isn't always the one that is known, and it may form only when hot or under pressure. Most measured compounds of Cu, Ni, Fe and Co give out more heat than is calculated, so a positive heat needn't mean that one doesn't form. The rivals are the elements and a list of binary compounds, calculated in the same way, with no solid solutions or ternary compounds. Phonons aren't tested.", "volume_change_on_forming_from_the_solid_elements_percent": -3.63, "heat_of_formation_kJ_per_mole_of_atoms": -24.22, "energy_above_its_rivals_kJ_per_mole_of_atoms": 0.06, "rivals_lowest_mixture_by_shares_of_the_atoms": {"Sn": 0.4, "PdSn2": 0.6}, "largest_move_of_an_atom_on_relaxing_angstrom": 0.02, "largest_strain_of_the_cells_shape_percent": 0.2, "passes_the_test_of_stability": true, "test_of_stability": "On relaxing, no atom moves by over 0.6 Å and the cell's shape strains by at most 12%. The crystal also lies at most 5 kJ for each mole of atoms above its rivals, or, if the compound without additives already lies above its own rivals, at most 5 kJ more than that.", "volume_cubic_angstrom_per_atom": 24.127, "density_g_per_cm3": 8.001, "structure_before_relaxing": {"cell_angstrom": [[3.221, -5.7225, 0.0], [3.221, 5.7225, 0.0], [0.0, 0.0, 6.389]], "symbols": ["Pd", "Pd", "Sn", "Sn", "Sn", "Sn", "Sn", "Sn", "Sn", "Sn"], "fractional_positions": [[0.5, 0.5, 0.0], [-0.0, 0.0, 0.5], [0.7955, 0.5421, 0.3301], [0.7045, 0.9579, 0.1699], [0.2045, 0.4579, 0.3301], [0.2955, 0.0421, 0.1699], [0.5421, 0.7955, 0.6699], [0.9579, 0.7045, 0.8301], [0.4579, 0.2045, 0.6699], [0.0421, 0.2955, 0.8301]]}, "structure_after_relaxing": {"cell_angstrom": [[3.2441, -5.7791, 0.0], [3.2441, 5.7791, 0.0], [0.0, 0.0, 6.4343]], "symbols": ["Pd", "Pd", "Sn", "Sn", "Sn", "Sn", "Sn", "Sn", "Sn", "Sn"], "fractional_positions": [[0.5, 0.5, 0.0], [-0.0, 0.0, 0.5], [0.79659, 0.54501, 0.33154], [0.70341, 0.95499, 0.16846], [0.20341, 0.45499, 0.33154], [0.29659, 0.04501, 0.16846], [0.54501, 0.79659, 0.66846], [0.95499, 0.70341, 0.83154], [0.45499, 0.20341, 0.66846], [0.04501, 0.29659, 0.83154]]}, "hill_moduli_GPa": {"young": 69.3, "bulk": 65.0, "shear": 26.2}, "elastic_constants_in_the_relaxed_structures_axes_GPa": [[111.3, 46.2, 42.6, -0.0, 0.0, -0.0], [46.2, 89.0, 51.9, -0.0, -0.0, -0.0], [42.6, 51.9, 104.2, 0.0, 0.0, -0.0], [-0.0, -0.0, 0.0, 19.3, 0.0, -0.0], [0.0, -0.0, 0.0, 0.0, 34.1, 0.0], [-0.0, -0.0, -0.0, -0.0, 0.0, 26.4]], "elasticity": "Voigt order xx, yy, zz, yz, xz, xy, with engineering shears, from stresses under strains of about 1% with the atoms relaxed. The moduli are Hill's means for random grains.", "run_times": ["r²SCAN relaxation of the cell, 2 runs (10 atoms): 20 to 68 s each on 16 vCPUs (AMD EPYC).", "r²SCAN relaxation in a strained cell, 9 runs (10 atoms): 37 to 155 s each on 16 vCPUs (AMD EPYC, Intel Xeon).", "r²SCAN bands in the DFT code (10 atoms): 12 s on 16 vCPUs (AMD EPYC)."]}